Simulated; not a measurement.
{"formula": "Li2Ni3F8", "space_group": "C2/m", "property": "relaxed structure and formation energy", "method": {"name": "r²SCAN+U (U = 2.4 eV on Ni)", "program": "dft", "known_error": "On oxides and halides with a U in our tests, it missed measured formation enthalpies by 0.03 eV per atom and volumes by 1% on average. Its competing phases and elements may have used any of our builds. Put on one zero, their energies agreed within 0.13 meV per atom in nine of ten, but about one magnetic run in fifty ended in another state."}, "notes": ["A learned potential took the relaxation's first steps, and DFT finished it. No distortion of lower symmetry was looked for, except any that an order of spins or orbitals brings, so the crystal may be unstable against one.", "The hull is built from a list of measured and predicted phases of these elements, in the same method. Most of those were relaxed by a learned potential and then loosely by DFT, which in a few left the potential's cell as it was.", "The energies of the metals with a U, and of O₂, F₂ and Cl₂, each have a shift that is fitted to measured formation enthalpies.", "In our tests on fluorides of Cr and Co, the method favoured the metal's higher valence by about 0.2 eV per metal atom, which bears on the energy above the hull.", "A label such as Ni1 counts that element's sites, in the structure's order.", "The formation energy is relative to bcc Li, Ni's fitted energy and F₂'s fitted energy.", "Our list of phases has no other structure of this formula, so none was compared.", "In our tests on five chlorides and bromides, the gap in r²SCAN with a U was up to 1.5 eV too narrow. We have tested no fluoride, whose gap may be several eV too narrow.", "r²SCAN+U can choose the wrong magnetic order, or give one to a crystal that really has none."], "caution": "Some of these results are doubtful; see the notes after them.", "structure": {"cell": {"a": 10.038, "b": 6.016, "c": 5.16, "beta": 111.76}, "sites": [["Li", "4i", 0.3215, 0, 0.8619], ["Ni", "2a", 0, 0, 0], ["Ni", "4h", 0, 0.26, 0.5], ["F", "4i", 0.1154, 0, 0.744], ["F", "4i", 0.3833, 0, 0.2567], ["F", "8j", 0.1108, 0.2415, 0.252]], "relaxed_in": "r²SCAN+U (U = 2.4 eV on Ni)", "before_relaxation": {"source": "a calculated one from the Alexandria database", "space_group": "C2/m", "cell": {"a": 10.17, "b": 6.098, "c": 5.229, "beta": 111.83}, "sites": [["Li", "4i", 0.3215, 0, 0.8613], ["Ni", "2a", 0, 0, 0], ["Ni", "4h", 0, 0.2603, 0.5], ["F", "4i", 0.1147, 0, 0.7437], ["F", "4i", 0.3838, 0, 0.2585], ["F", "8j", 0.1097, 0.2403, 0.2523]]}}, "values": {"formation_energy_eV_per_atom": -2.537, "energy_above_hull_meV_per_atom": 41, "band_gap_eV": 4.83, "gap_is_direct": false, "least_direct_gap_eV": 4.96, "density_g_per_cm3": 3.92, "volume_Å3_per_atom": 11.13, "magnetic_order": "ferromagnetic", "kind_of_order_is_decided_in_this_method": false, "net_moment_μB_per_formula_unit": 6.0, "dimensions_of_bonding": 3, "is_polar": false, "nearest_neighbours_Å": {"Li–F": 1.88, "Ni–F": 1.99}, "neighbours": {"Li": "4 F (2 at 1.88, 1 at 1.90 and 1 at 1.93 Å) [LiF₄ tetrahedron, angles 103 to 112°]", "Ni1": "6 F (4 at 1.99 and 2 at 2.05 Å) [NiF₆ octahedron, angles 84 to 96°]", "Ni2": "6 F (4 at 1.99 and 2 at 2.07 Å) [NiF₆ octahedron, angles 82 to 96°]", "F1": "1 Li at 1.93 Å and 3 Ni (1 at 2.05 and 2 at 2.07 Å)", "F2": "1 Li at 1.90 Å and 2 Ni at 1.99 Å", "F3": "1 Li at 1.88 Å and 2 Ni at 1.99 Å"}, "shortest_distances_of_other_pairs_Å": {"Ni–Ni": 2.89, "Li–Li": 3.33, "Li–Ni": 3.36}, "lowest_mixture_of_other_formulas": [{"formula": "NiF2", "space_group": "P4_2/mnm", "share_of_atoms": 0.692, "formation_energy_eV_per_atom": -2.309, "structure_is_from": "the Materials Project"}, {"formula": "LiF", "space_group": "Fm-3m", "share_of_atoms": 0.308, "formation_energy_eV_per_atom": -3.182, "structure_is_from": "the Materials Project"}], "energy_above_that_mixture_meV_per_atom": 41}, "notes_on_the_results": {"notes": ["Another state ties with parallel spins, which are shown by convention.", "Through its 4 F, Li shares corners with 9 Ni. Through its 6 F, each Ni shares edges with 4 Ni, and corners with 6 Li.", "The relaxed crystal is itself among the listed phases, one from Alexandria.", "The magnetic order is undecided, since the lowest states are too close to rank with confidence.", "Occupations of the d shells' natural orbitals, out of 1 for each spin, with U = 2.4 eV on Ni: Ni1, majority 1.00 × 5 and minority 1.00 × 3, 0.12, 0.09; Ni2, majority 1.00 × 5 and minority 1.00 × 3, 0.11, 0.10.", "The band gap runs from the top of the valence bands at the zone-boundary point k = (0, 0, 0.5) in the majority spin to the bottom of the conduction bands at a point near k = (0.58, 0.47, −0.37) in the other. The least direct gap within one spin lies at a point near k = (0.49, 0.51, −0.25). Here k is in the reciprocal axes of the conventional cell."]}, "run_times": {"relaxation_and_ground_state": ["The learned potential PET-OMat, first guess at the structure, which DFT may not use (13 atoms): 8 s on 4 vCPUs (Intel Xeon).", "r²SCAN+U single point, 4 runs (spin-polarised): from 11 s (13 atoms, 64 k-points) to 34 s (26 atoms, 126 k-points) on 4 vCPUs, summing to 1.8 min.", "r²SCAN+U relaxation (13 atoms, 64 k-points, spin-polarised, 5 steps): 26 s on 4 vCPUs (Intel Xeon Platinum 8488C).", "r²SCAN+U single point, 7 runs (light settings): from 8 s (13 atoms, 64 k-points) to 27 s (26 atoms, 32 k-points, spin-polarised) on 4 vCPUs (Intel Xeon), summing to 1.7 min.", "r²SCAN+U single point, 9 runs (spin-polarised, light settings): from 5 s (26 atoms, 36 k-points) to 22 s (52 atoms, 16 k-points) on 16 vCPUs, summing to 90 s.", "r²SCAN+U single point with band energies, 2 runs (13 atoms, 252 k-points, spin-polarised): 20 s (bands at 44 k-points) and 35 s (bands at 114 k-points) on 4 vCPUs (Intel Xeon 6975P-C).", "Together these used 44 vCPU-minutes."]}}